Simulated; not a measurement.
{"material": "P6₃/mmc Ru(10-11) on Pm-3m LaSn₃(110)", "family": "joints between two conductors", "design": {"substrate": "LaSn3", "film": "Ru", "fit": 1}, "method": "One abrupt interface between two stoichiometric slabs in vacuum, at 0 K, with the film strained to the substrate. Indices are on the axes of each space group's standard setting. Each crystal was relaxed beforehand in r²SCAN+rVV10 in VASP. The learned potential PET-MAD ranked its faces and endings, and with D3 chose the arrangement, and but for magnetic metals and some other magnets set the film's thinning and inner displacements and each slab's far face, which DFT holds as they are. r²SCAN+rVV10 in our DFT code (PAW, 480 eV, dipole correction) relaxed up to 6 Å on each side of the interface, and the same atoms of each slab alone, for up to three pairs of endings. The values are those of the pair with the highest work of separation less the cost of its two cuts, which is the potential's less what the bare slabs gain in DFT.", "check_against_measurements": {"summary": "The works were compared with published values for 30 pairs. The 6 pairs of solid elements, whose values rest on estimated surface energies, were 0.27 J/m² off (root mean square), but the 24 of a metal on a carbide, nitride or boride, mostly measured as liquid drops and then raised by 28% (the median by which the solid metals' calculated surface energies exceed their liquids' measured surface tensions), were 1.3 J/m² too high on average, and their differences hardly beat predicting none (1.15 against 1.26 J/m²). The work functions of 41 faces, nearly all of elements, were 0.31 eV off, and 0.11 eV too low on average. Works between other compounds, and the distance, are unchecked. About a fifth of the library was added after this comparison: most of its magnets, ordered alloys and semimetals, every crystal of over 24 atoms, and those with Pr, Nd or a noble gas.", "properties": {"work of separation": {"bar": "missed, with an error in a change of 1.18 J/m², against a bar of 0.45 and 1.44 for predicting no change", "least_change_taken_as_resolved": "1.45 J/m²"}, "contact potential": {"bar": "missed, with an error in a change of 0.41 eV, against a bar of 0.30 and 0.82 for predicting no change", "least_change_taken_as_resolved": "0.45 eV"}}}, "warnings": ["Nothing tests how far the two crystals would react in time, or whether this interface could be grown. Other faces, endings or oxygen contents can give very different values."], "caution": "Some of these results are doubtful; see the notes after them.", "substrate": {"formula": "LaSn3", "space_group": "Pm-3m", "lattice_lengths_A": [4.781, 4.781, 4.781], "face": "(110)", "cells_in_the_ending": 1, "outer_planes_before_relaxing": "Sn₂, LaSn at 1.7 Å", "on_the_relaxed_bare_face": "each element's outermost atom lies at a depth of 0.0 Å for Sn and 1.6 Å for La", "bare_work_function_eV": 4.32}, "film": {"formula": "Ru", "space_group": "P6_3/mmc", "lattice_lengths_A": [2.699, 2.699, 4.267], "face": "(10-11)", "cells_in_the_ending": 1, "outer_planes_before_relaxing": "Ru, Ru at 0.3 Å, Ru at 2.1 Å, Ru at 2.4 Å", "note": "The lattice lengths are the unstrained crystal's, and the bare levels the strained film's.", "bare_work_function_eV": 5.04}, "fit": "5 cells of Ru(10-11) on 2 of LaSn₃(110), with [1-543] along [1-11], in 64.7 Å² and 92 atoms; the film is strained by +0.2% and −1.7% in the plane and +0.8% along its normal", "values": {"work_of_separation_J_per_m2": 3.14, "shortest_distance_across_A": 2.6, "contact_potential_eV": 0.72}, "standard_errors": {}, "definitions": {"work_of_separation_J_per_m2": "The energy to part the interface into two relaxed slabs, with the film still strained.", "shortest_distance_across_A": "The shortest distance between an atom of the substrate and one of the film.", "contact_potential_eV": "The film's work function less the substrate's, on the bare faces that join."}, "search": ["the learned potential PET-MAD, with D3's dispersion, relaxed 30 placings of 3 pairs of endings, and has a work of separation of 3.17 J/m² for this one", "LaSn₃ ends, before relaxing and in one cell of its face, in Sn₂, LaSn at 1.7 Å", "Ru ends, before relaxing and in one cell of its face, in Ru, Ru at 0.3 Å, Ru at 2.1 Å, Ru at 2.4 Å"], "other_endings": ["in the same DFT with LaSn₃ ending in LaSn, Sn₂ at 1.7 Å, which ranks 0.21 J/m² behind: contact potential +1.70 eV and work of separation 2.94 J/m², with a bare work function of 3.34 eV for LaSn₃ and Ru–Sn nearest across (its joined cell's furthest atom, of Sn, moved 1.36 Å; less sure, for a rearranged joined cell)", "in the same DFT with LaSn₃ ending in Sn, LaSn at 1.7 Å (the cut goes through a plane of Sn₂, and leaves it partly filled, with Sn), which ranks 0.22 J/m² behind: contact potential +0.92 eV and work of separation 2.96 J/m², with a bare work function of 4.12 eV for LaSn₃ and Ru–Sn nearest across (its joined cell's furthest atom, of Sn, moved 1.03 Å)"], "bonding": "shortest distance across 2.60 Å (Ru–Sn, the film's atom first); contacts within 1.17 times their covalent radii and 0.7 Å of both atoms' shortest: Ru–Sn 34.0 per nm² at 2.60–3.04 Å", "structure": {"cell_A": [[4.781, 6.762, 0.0], [-4.781, 6.762, 0.0], [0.0, 0.0, 38.4]], "symbols": "La Sn Sn Sn La Sn Sn Sn La Sn Sn Sn La Sn Sn Sn La Sn Sn Sn La Sn Sn Sn La Sn Sn Sn La Sn Sn Sn Ru Ru Ru Ru Ru Ru Ru Ru Ru Ru Ru Ru Ru Ru Ru Ru Ru Ru Ru Ru Ru Ru Ru Ru Ru Ru Ru Ru Ru Ru Ru Ru Ru Ru Ru Ru Ru Ru Ru Ru Ru Ru Ru Ru Ru Ru Ru Ru Ru Ru Ru Ru Ru Ru Ru Ru Ru Ru Ru Ru", "substrate_atoms": 32, "positions_from_the_learned_potential_A": [[-0.0, 0.01, 7.57], [-0.0, 3.39, 7.2], [-2.39, 8.63, 8.79], [2.39, 4.89, 8.79], [-0.0, 3.38, 10.74], [4.78, 6.76, 10.73], [2.39, 5.07, 12.31], [-2.39, 8.45, 12.31], [0.0, 0.0, 14.0], [0.0, 3.38, 14.0], [-2.42, 8.41, 15.61], [2.42, 5.08, 15.58], [0.01, 3.5, 17.19], [4.36, 6.75, 18.39], [2.48, 4.45, 18.9], [-2.38, 8.25, 18.78], [-0.0, 6.77, 7.57], [-0.0, 10.15, 7.2], [2.39, 8.63, 8.79], [-2.39, 4.89, 8.79], [-0.0, 10.14, 10.74], [-0.0, 6.76, 10.73], [-2.39, 5.07, 12.31], [2.39, 8.45, 12.31], [0.0, 6.76, 14.0], [0.0, 10.14, 14.0], [2.42, 8.45, 15.58], [-2.42, 5.12, 15.6], [0.01, 10.04, 17.19], [0.32, 6.77, 18.37], [-2.38, 5.27, 18.78], [2.48, 9.06, 18.9], [-0.61, 12.17, 31.2], [-3.19, 6.76, 30.92], [-1.67, 5.41, 29.23], [0.53, 12.17, 28.92], [-2.78, 6.76, 27.17], [4.21, 6.76, 26.83], [0.92, 12.17, 25.12], [-1.67, 6.76, 24.79], [4.6, 6.76, 23.08], [-2.77, 5.4, 22.7], [-1.24, 6.76, 21.0], [-3.79, 6.76, 20.67], [-0.61, 1.35, 31.2], [1.59, 2.7, 30.92], [-1.67, 8.11, 29.23], [0.53, 1.35, 28.92], [-2.78, 9.47, 27.17], [-0.57, 2.7, 26.83], [0.91, 1.36, 25.12], [-1.66, 9.47, 24.79], [-0.2, 2.7, 23.06], [-2.77, 8.13, 22.7], [-1.23, 9.48, 21.0], [0.95, 2.74, 20.68], [-0.61, 4.06, 31.2], [1.59, 5.41, 30.92], [-1.67, 10.82, 29.23], [0.53, 4.05, 28.92], [2.0, 5.41, 27.17], [-0.57, 5.41, 26.83], [0.91, 4.06, 25.12], [3.12, 5.41, 24.79], [-0.21, 5.41, 23.06], [2.01, 4.05, 22.69], [3.58, 5.44, 21.05], [0.93, 5.44, 20.72], [-0.61, 6.76, 31.2], [1.59, 8.11, 30.92], [3.11, 6.76, 29.23], [0.53, 6.76, 28.92], [2.0, 8.11, 27.17], [-0.57, 8.11, 26.83], [0.91, 6.76, 25.12], [3.12, 8.11, 24.79], [-0.21, 8.12, 23.07], [2.01, 6.76, 22.71], [3.58, 8.09, 21.05], [0.93, 8.09, 20.72], [-0.61, 9.46, 31.2], [1.59, 10.82, 30.92], [-1.67, 2.7, 29.23], [0.53, 9.46, 28.92], [-2.78, 4.06, 27.17], [-0.57, 10.82, 26.83], [0.91, 9.46, 25.12], [-1.66, 4.05, 24.79], [-0.2, 10.82, 23.06], [2.01, 9.47, 22.69], [-1.23, 4.04, 21.0], [0.95, 10.79, 20.68]], "relaxed_positions_A": [[-0.0, 0.01, 7.57], [-0.0, 3.39, 7.2], [-2.39, 8.63, 8.79], [2.39, 4.89, 8.79], [-0.0, 3.38, 10.74], [4.78, 6.76, 10.73], [2.39, 5.07, 12.31], [-2.39, 8.45, 12.31], [0.0, 0.0, 14.0], [0.0, 3.38, 14.0], [-2.41, 8.46, 15.59], [2.42, 5.0, 15.54], [0.03, 3.47, 17.23], [4.32, 6.76, 18.53], [2.48, 4.42, 18.99], [-2.41, 8.24, 18.87], [-0.0, 6.77, 7.57], [-0.0, 10.15, 7.2], [2.39, 8.63, 8.79], [-2.39, 4.89, 8.79], [-0.0, 10.14, 10.74], [-0.0, 6.76, 10.73], [-2.39, 5.07, 12.31], [2.39, 8.45, 12.31], [0.0, 6.76, 14.0], [0.0, 10.14, 14.0], [2.42, 8.52, 15.54], [-2.41, 5.06, 15.58], [0.03, 10.06, 17.23], [0.26, 6.76, 18.47], [-2.41, 5.28, 18.87], [2.48, 9.11, 18.99], [-0.62, 12.17, 31.27], [-3.2, 6.76, 30.99], [-1.68, 5.41, 29.3], [0.52, 12.17, 28.99], [-2.78, 6.76, 27.24], [4.21, 6.76, 26.9], [0.91, 12.17, 25.19], [-1.67, 6.76, 24.85], [4.58, 6.76, 23.15], [-2.79, 5.4, 22.77], [-1.28, 6.76, 21.09], [-3.84, 6.76, 20.8], [-0.62, 1.35, 31.27], [1.58, 2.7, 30.99], [-1.68, 8.11, 29.3], [0.52, 1.35, 28.99], [-2.78, 9.47, 27.24], [-0.58, 2.71, 26.9], [0.91, 1.36, 25.19], [-1.67, 9.47, 24.85], [-0.24, 2.7, 23.15], [-2.79, 8.13, 22.77], [-1.27, 9.48, 21.07], [0.89, 2.73, 20.79], [-0.62, 4.06, 31.27], [1.58, 5.41, 30.99], [-1.68, 10.82, 29.3], [0.52, 4.06, 28.99], [2.0, 5.41, 27.24], [-0.58, 5.41, 26.9], [0.91, 4.06, 25.19], [3.11, 5.41, 24.85], [-0.23, 5.41, 23.14], [1.98, 4.04, 22.77], [3.53, 5.44, 21.14], [0.89, 5.43, 20.8], [-0.62, 6.76, 31.27], [1.58, 8.11, 30.99], [3.1, 6.76, 29.3], [0.52, 6.76, 28.99], [2.0, 8.11, 27.24], [-0.58, 8.11, 26.9], [0.9, 6.76, 25.19], [3.11, 8.11, 24.85], [-0.23, 8.12, 23.14], [1.99, 6.76, 22.77], [3.53, 8.08, 21.14], [0.89, 8.09, 20.8], [-0.62, 9.46, 31.27], [1.58, 10.82, 30.99], [-1.68, 2.7, 29.3], [0.52, 9.46, 28.99], [-2.78, 4.06, 27.24], [-0.58, 10.82, 26.9], [0.91, 9.46, 25.19], [-1.67, 4.05, 24.85], [-0.24, 10.82, 23.15], [1.98, 9.49, 22.77], [-1.27, 4.04, 21.07], [0.89, 10.79, 20.79]], "largest_force_eV_per_A": 0.061}, "notes_on_the_results": {"warnings": ["The joined cell has rearranged, moving an atom of Sn in LaSn₃ by 1.2 Å, and another search could end elsewhere."]}, "run_times": ["structure search with the learned potential PET-MAD and D3 (92 atoms): 204 s on 16 vCPUs (AMD EPYC).", "r²SCAN+rVV10 relaxation of a slab in our DFT code, 7 runs (32 to 92 atoms): 25 to 376 s each on 16 vCPUs (AMD EPYC, Intel Xeon).", "r²SCAN+rVV10 single point of a slab in our DFT code, 7 runs (32 to 92 atoms): 30 to 245 s each on 16 vCPUs (AMD EPYC, Intel Xeon)."]}